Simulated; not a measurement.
{"formula": "BaMg2Al2N4", "space_group": "Cm", "property": "Raman spectrum", "method": {"name": "harmonic modes at Γ, from force constants, Born charges and Raman tensors by perturbation theory in r²SCAN, with Placzek's formula for a powder's areas at 532 nm and 300 K, off resonance", "program": "Our DFT code, with our own scripts for the modes, their symmetries and their areas", "known_error": "In our tests on 40 insulators, half of 110 measured Raman lines were met within 1.4%, and nine in ten within 7%; the line of largest area was the one that is measured strongest in 8 of 10 crystals (whose spectra we took from memory), and no efficiency was set against a measured one."}, "notes": ["Strongest means of largest area. Widths aren't calculated, and a narrow line may stand taller.", "Only a few kinds of bond are examined in naming a mode's motion, so it may also stretch others.", "Stability away from Γ wasn't calculated.", "The remaining notes are on the crystal's structure and ground state.", "The gap in r²SCAN is typically 20 to 30% too narrow, by our tests."], "caution": "Some of these results are doubtful; see the notes after them.", "structure": {"cell": {"a": 11.581, "b": 3.387, "c": 8.254, "beta": 134.47}, "sites": [["Ba", "2a", 0, 0, 0], ["Mg", "2a", 0.1838, 0, 0.8214], ["Mg", "2a", 0.3785, 0, 0.5513], ["Al", "2a", 0.6459, 0, 0.4567], ["Al", "2a", 0.8155, 0, 0.1887], ["N", "2a", 0.2256, 0, 0.6176], ["N", "2a", 0.4151, 0, 0.2161], ["N", "2a", 0.6161, 0, 0.8714], ["N", "2a", 0.7601, 0, 0.357]], "relaxed_in": "r²SCAN", "starting_structure": "a calculated one, made by putting other elements into a structure from the Materials Project or the Crystallography Open Database and relaxing it with the learned potential PET-OMat"}, "values": {"lines_allowed_by_symmetry": 24, "strongest_line_cm-1": 389, "strongest_line_percent_of_area": 13, "strongest_line_efficiency_1e-9_per_cm_per_sr": 62, "total_efficiency_1e-9_per_cm_per_sr": 460, "lines": [{"frequency_cm-1": 108, "symmetry": "A″", "area_percent_of_strongest": 53, "kinetic_energy_and_motion": "Ba 54%, N 17%, Al 16%"}, {"frequency_cm-1": 135, "symmetry": "A′", "area_percent_of_strongest": 12, "kinetic_energy_and_motion": "Ba 48%, N 19%, Mg 18%"}, {"frequency_cm-1": 145, "symmetry": "A′", "area_percent_of_strongest": 45, "kinetic_energy_and_motion": "Ba 49%, N 19%, Al 17%"}, {"frequency_cm-1": 209, "symmetry": "A′", "area_percent_of_strongest": 21, "kinetic_energy_and_motion": "N 55%, Mg 30%"}, {"frequency_cm-1": 244, "symmetry": "A′", "area_percent_of_strongest": 38, "kinetic_energy_and_motion": "Mg 71%, N 17%; stretches Mg–N"}, {"frequency_cm-1": 258, "symmetry": "A″", "area_percent_of_strongest": 8, "kinetic_energy_and_motion": "Mg 43%, N 30%, Al 27%"}, {"frequency_cm-1": 309, "symmetry": "A′", "area_percent_of_strongest": 18, "kinetic_energy_and_motion": "Mg 69%, N 26%"}, {"frequency_cm-1": 324, "symmetry": "A″", "area_percent_of_strongest": 6, "kinetic_energy_and_motion": "Mg 47%, Al 29%, N 24%"}, {"frequency_cm-1": 326, "symmetry": "A″", "area_percent_of_strongest": 4, "kinetic_energy_and_motion": "Al 55%, Mg 24%, N 21%"}, {"frequency_cm-1": 344, "symmetry": "A′", "area_percent_of_strongest": 35, "kinetic_energy_and_motion": "Al 40%, N 32%, Mg 28%"}, {"frequency_cm-1": 375, "symmetry": "A′", "area_percent_of_strongest": 8, "kinetic_energy_and_motion": "Al 43%, N 28%, Mg 27%"}, {"frequency_cm-1": 389, "symmetry": "A′", "area_percent_of_strongest": 100, "kinetic_energy_and_motion": "Al 55%, N 32%"}, {"frequency_cm-1": 473, "symmetry": "A′", "area_percent_of_strongest": 79, "kinetic_energy_and_motion": "Mg 47%, N 40%; stretches Mg–N"}, {"frequency_cm-1": 499, "symmetry": "A′", "area_percent_of_strongest": 49, "kinetic_energy_and_motion": "N 60%, Al 33%"}, {"frequency_cm-1": 513, "symmetry": "A′", "area_percent_of_strongest": 16, "kinetic_energy_and_motion": "N 52%, Al 34%"}, {"frequency_cm-1": 540, "symmetry": "A′", "area_percent_of_strongest": 32, "kinetic_energy_and_motion": "N 58%, Al 28%"}, {"frequency_cm-1": 541, "symmetry": "A″", "area_percent_of_strongest": 20, "kinetic_energy_and_motion": "N 74%, Al 25%; stretches Al–N"}, {"frequency_cm-1": 556, "symmetry": "A″", "area_percent_of_strongest": 18, "kinetic_energy_and_motion": "N 69%, Mg 24%; stretches Mg–N"}, {"frequency_cm-1": 583, "symmetry": "A″", "area_percent_of_strongest": 40, "kinetic_energy_and_motion": "N 76%, Al 22%; stretches Al–N"}, {"frequency_cm-1": 593, "symmetry": "A′", "area_percent_of_strongest": 30, "kinetic_energy_and_motion": "N 77%; stretches Mg–N and Al–N"}, {"frequency_cm-1": 599, "symmetry": "A″", "area_percent_of_strongest": 43, "kinetic_energy_and_motion": "N 71%, Mg 29%; stretches Mg–N"}, {"frequency_cm-1": 621, "symmetry": "A′", "area_percent_of_strongest": 18, "kinetic_energy_and_motion": "N 76%, Al 20%; stretches Al–N"}, {"frequency_cm-1": 661, "symmetry": "A′", "area_percent_of_strongest": 42, "kinetic_energy_and_motion": "N 84%, Al 15%; stretches Al–N"}, {"frequency_cm-1": 737, "symmetry": "A′", "area_percent_of_strongest": 9, "kinetic_energy_and_motion": "N 88%; stretches Al–N"}], "optical_modes_by_where_symmetry_allows_them": {"Raman and infrared": "16A′ + 8A″"}, "mean_electronic_permittivity": 5.18}, "ground_state": {"method": "r²SCAN", "program": "our DFT code", "energy_above_hull_meV_per_atom": 6, "magnetic_order": "none"}, "repeats": [{"of": "the Raman spectrum", "report": ["The force constants were calculated again, by displacements in VASP with r²SCAN, on the first calculation's structure, with no atom relaxed again. The highest mode lies at 739 cm⁻¹. The line at 389 cm⁻¹ moves to 390. Both programs then gave strengths in PBEsol, VASP from the permittivity with the atoms moved along a mode, and VASP's is 0.99 times our DFT code's for the line at 390 cm⁻¹. With the new frequencies, the strongest line is then at 390 cm⁻¹, and has an efficiency of 61.5 × 10⁻⁹ per cm and steradian. VASP repeated the strength of one line alone, and any other line keeps the first calculation's, at its new frequency. Each line's motion is the first calculation's, so a different mixing of the modes of one symmetry would go unseen. A repeated strength is our DFT code's in r²SCAN, scaled by the two programs' ratio in PBEsol, so an error that our DFT code makes only in r²SCAN would go unseen.", "A value that rests on strengths which weren't repeated (here the scattering efficiency of all the Raman lines above 50 cm⁻¹, longitudinal ones aside; the share of the strongest Raman line in the spectrum's area) isn't checked by this."], "run_times": {"this_calculation": ["Our DFT code, PBEsol DFPT Raman tensors and χ⁽²⁾ with their ground state (9 atoms, 147 k-points, 324-point k-mesh for the density and further k-points of its own for the field's response): 32 s on 16 vCPUs (AMD EPYC)."]}}], "notes_on_the_results": {"notes": ["The line at 473 cm⁻¹ is 79% as strong as the strongest, so the calculation's error could make them change places.", "In the vibration at 389 cm⁻¹, with the largest move of an atom taken as 0.1 Å, the first-order changes of length include −0.06 to +0.10 Å for Al–N (1.89 to 1.99 Å long, and changing most at 1.99), −0.05 to +0.07 Å for Mg–N (2.03 to 2.36 Å long, and changing most at 2.19) and −0.01 to +0.07 Å for Ba–N (2.79 to 3.08 Å long, and changing most at 2.79).", "For the three strongest lines, the sites with at least 15% of the kinetic energy are: Al1 (38%), N3 (18%) and Al2 (18%) in the A′ line at 389 cm⁻¹; Mg2 (29%), N4 (23%) and Mg1 (18%) in the A′ line at 473 cm⁻¹; Ba (54%) in the A″ line at 108 cm⁻¹. An element's sites are numbered in the structure's order.", "With a least direct gap of only 2.88 eV in r²SCAN, the Raman strengths are rough, and in our test a gap of 1.2 eV gave ZnO the wrong strongest line. They grow fast as a gap narrows, so any error in the gap shows in them, and a laser of 2.33 eV that is near the real gap, or above it, gives other strengths, by resonance.", "Polar modes are given at their transverse frequencies, with only the Raman area that is scattered within about 15 cm⁻¹ of those. Their longitudinal and oblique waves scatter at other frequencies, up to 775 cm⁻¹, and are left out of the lines, the total and the shares.", "The remaining notes are on the crystal's structure and ground state.", "The crystal lies 6 meV per atom above another structure of this formula, one from our own calculations in space group P4/m."]}, "run_times": {"this_property": ["Our DFT code, r²SCAN DFPT Γ-point phonons, permittivity and Born charges with their ground state (9 atoms, 144 k-points, further k-points of its own for the field's response): 28 s on 16 vCPUs (AMD EPYC).", "Our DFT code, r²SCAN DFPT Raman tensors and χ⁽²⁾ with their ground state (9 atoms, 147 k-points, further k-points of its own for the field's response): 53 s on 16 vCPUs (Intel Xeon).", "Together these used 22 vCPU-minutes."]}}